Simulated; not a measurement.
{"formula": "Ca5(PO4)3Cl", "space_group": "P6_3/m", "property": "infrared spectrum", "method": {"name": "r²SCAN, from the harmonic vibrations at Γ and the Born charges", "program": "dft", "known_error": "In our tests of r²SCAN on 200 measured infrared and Raman lines of 41 crystals, half of the frequencies were within 1.6% and nine in ten within 7%, soft ones worst, but no intensity was compared with a measurement."}, "notes": ["By symmetry, the optical modes are 12Ag + 8E1g + 12E2g, seen in Raman spectra alone; 8Au + 12E1u, seen in infrared spectra alone; and 8Bg + 13Bu + 9E2u, seen in neither.", "Only a few kinds of bond are examined in naming a mode's motion, so it may also stretch others.", "The lines are at their harmonic, transverse frequencies. Stability away from Γ wasn't calculated. Intensities are areas, averaged over directions and for a mole of the formula as it's written. A relative one has the largest as 100, and is null where symmetry forbids the line. Brackets give the direction of the field that is absorbed. Only the main shares of the kinetic energy are given.", "The remaining notes are on the crystal's structure and ground state.", "The gap in r²SCAN is typically 20 to 30% too narrow, by our tests."], "caution": "Some of these results are doubtful; see the notes after them.", "structure": {"cell": {"a": 9.709, "c": 6.674}, "sites": [["Ca", "4f", "1/3", "2/3", 0.0046], ["Ca", "6h", 0.2627, 0.0167, 0.25], ["P", "6h", 0.4121, 0.3792, 0.25], ["O", "6h", 0.1458, 0.6472, 0.25], ["O", "6h", 0.5344, 0.131, 0.25], ["O", "12i", 0.0855, 0.3554, 0.5644], ["Cl", "2b", 0, 0, 0]], "relaxed_in": "r²SCAN", "starting_structure": "a calculated one from the Materials Project"}, "values": {"infrared_active_lines": 20, "strongest_line_cm-1": 1026, "its_intensity_km_per_mol": 4336, "total_intensity_km_per_mol": 13086, "highest_polar_longitudinal_frequency_cm-1": 1129, "lines": [{"frequency_cm-1": 22, "symmetry": "Au (∥ c)", "relative_intensity": 0, "raman_active": false, "kinetic_energy": "Cl 84%"}, {"frequency_cm-1": 79, "symmetry": "E1g", "relative_intensity": null, "raman_active": true, "kinetic_energy": "O 59%, Ca 37%"}, {"frequency_cm-1": 87, "symmetry": "E2u", "relative_intensity": null, "raman_active": false, "kinetic_energy": "O 49%, Ca 24%, Cl 24%"}, {"frequency_cm-1": 95, "symmetry": "E1u (⊥ c)", "relative_intensity": 4, "raman_active": false, "kinetic_energy": "Ca 37%, O 37%, Cl 18%"}, {"frequency_cm-1": 95, "symmetry": "Bu", "relative_intensity": null, "raman_active": false, "kinetic_energy": "O 51%, Ca 29%, P 20%", "motion": "shifts PO₄ groups"}, {"frequency_cm-1": 117, "symmetry": "Bg", "relative_intensity": null, "raman_active": false, "kinetic_energy": "O 74%, Ca 25%", "motion": "turns PO₄ groups"}, {"frequency_cm-1": 118, "symmetry": "E2g", "relative_intensity": null, "raman_active": true, "kinetic_energy": "Ca 51%, O 47%"}, {"frequency_cm-1": 121, "symmetry": "Ag", "relative_intensity": null, "raman_active": true, "kinetic_energy": "Ca 53%, O 38%"}, {"frequency_cm-1": 130, "symmetry": "E1g", "relative_intensity": null, "raman_active": true, "kinetic_energy": "Ca 52%, O 33%, P 15%"}, {"frequency_cm-1": 137, "symmetry": "E2u", "relative_intensity": null, "raman_active": false, "kinetic_energy": "Ca 43%, O 34%, P 21%"}, {"frequency_cm-1": 139, "symmetry": "E2g", "relative_intensity": null, "raman_active": true, "kinetic_energy": "Ca 55%, O 31%"}, {"frequency_cm-1": 148, "symmetry": "Au (∥ c)", "relative_intensity": 2, "raman_active": false, "kinetic_energy": "O 84%", "motion": "turns PO₄ groups"}, {"frequency_cm-1": 152, "symmetry": "E1u (⊥ c)", "relative_intensity": 15, "raman_active": false, "kinetic_energy": "Ca 48%, O 41%"}, {"frequency_cm-1": 160, "symmetry": "Bg", "relative_intensity": null, "raman_active": false, "kinetic_energy": "Ca 45%, O 43%"}, {"frequency_cm-1": 162, "symmetry": "Ag", "relative_intensity": null, "raman_active": true, "kinetic_energy": "O 58%, P 23%, Ca 20%", "motion": "shifts PO₄ groups"}, {"frequency_cm-1": 164, "symmetry": "E2u", "relative_intensity": null, "raman_active": false, "kinetic_energy": "Cl 52%, Ca 39%"}, {"frequency_cm-1": 165, "symmetry": "Bu", "relative_intensity": null, "raman_active": false, "kinetic_energy": "Ca 54%, O 45%"}, {"frequency_cm-1": 172, "symmetry": "E2g", "relative_intensity": null, "raman_active": true, "kinetic_energy": "O 53%, Ca 26%, P 22%", "motion": "shifts PO₄ groups"}, {"frequency_cm-1": 180, "symmetry": "Au (∥ c)", "relative_intensity": 2, "raman_active": false, "kinetic_energy": "Ca 75%, O 24%"}, {"frequency_cm-1": 193, "symmetry": "E1g", "relative_intensity": null, "raman_active": true, "kinetic_energy": "O 50%, Ca 48%"}, {"frequency_cm-1": 197, "symmetry": "E1u (⊥ c)", "relative_intensity": 2, "raman_active": false, "kinetic_energy": "Cl 56%, Ca 35%"}, {"frequency_cm-1": 201, "symmetry": "E2g", "relative_intensity": null, "raman_active": true, "kinetic_energy": "O 50%, Ca 42%"}, {"frequency_cm-1": 201, "symmetry": "Bu", "relative_intensity": null, "raman_active": false, "kinetic_energy": "Ca 84%"}, {"frequency_cm-1": 210, "symmetry": "Bu", "relative_intensity": null, "raman_active": false, "kinetic_energy": "Cl 89%"}, {"frequency_cm-1": 212, "symmetry": "Ag", "relative_intensity": null, "raman_active": true, "kinetic_energy": "Ca 45%, O 44%"}, {"frequency_cm-1": 216, "symmetry": "E2u", "relative_intensity": null, "raman_active": false, "kinetic_energy": "O 42%, Ca 42%"}, {"frequency_cm-1": 224, "symmetry": "Bg", "relative_intensity": null, "raman_active": false, "kinetic_energy": "O 47%, Ca 35%, P 17%"}, {"frequency_cm-1": 225, "symmetry": "E1u (⊥ c)", "relative_intensity": 28, "raman_active": false, "kinetic_energy": "Ca 57%, O 33%"}, {"frequency_cm-1": 230, "symmetry": "E1g", "relative_intensity": null, "raman_active": true, "kinetic_energy": "O 59%, Ca 34%"}, {"frequency_cm-1": 233, "symmetry": "Bu", "relative_intensity": null, "raman_active": false, "kinetic_energy": "O 59%, P 29%", "motion": "shifts PO₄ groups"}, {"frequency_cm-1": 236, "symmetry": "E1u (⊥ c)", "relative_intensity": 2, "raman_active": false, "kinetic_energy": "Ca 48%, O 33%"}, {"frequency_cm-1": 237, "symmetry": "E2u", "relative_intensity": null, "raman_active": false, "kinetic_energy": "O 76%", "motion": "turns PO₄ groups"}, {"frequency_cm-1": 246, "symmetry": "Ag", "relative_intensity": null, "raman_active": true, "kinetic_energy": "O 67%, Ca 17%, P 17%"}, {"frequency_cm-1": 255, "symmetry": "Ag", "relative_intensity": null, "raman_active": true, "kinetic_energy": "Ca 71%, O 21%"}, {"frequency_cm-1": 257, "symmetry": "E2g", "relative_intensity": null, "raman_active": true, "kinetic_energy": "Ca 71%, O 21%"}, {"frequency_cm-1": 257, "symmetry": "Bg", "relative_intensity": null, "raman_active": false, "kinetic_energy": "O 51%, Ca 41%"}, {"frequency_cm-1": 269, "symmetry": "Au (∥ c)", "relative_intensity": 23, "raman_active": false, "kinetic_energy": "Ca 56%, O 32%"}, {"frequency_cm-1": 271, "symmetry": "Bu", "relative_intensity": null, "raman_active": false, "kinetic_energy": "O 60%, Ca 24%"}, {"frequency_cm-1": 277, "symmetry": "Au (∥ c)", "relative_intensity": 3, "raman_active": false, "kinetic_energy": "O 79%, Ca 21%", "motion": "turns PO₄ groups"}, {"frequency_cm-1": 281, "symmetry": "E1g", "relative_intensity": null, "raman_active": true, "kinetic_energy": "O 65%, Ca 28%"}, {"frequency_cm-1": 282, "symmetry": "E2g", "relative_intensity": null, "raman_active": true, "kinetic_energy": "Ca 48%, O 39%"}, {"frequency_cm-1": 284, "symmetry": "E2u", "relative_intensity": null, "raman_active": false, "kinetic_energy": "O 60%, Ca 37%"}, {"frequency_cm-1": 289, "symmetry": "Bg", "relative_intensity": null, "raman_active": false, "kinetic_energy": "O 50%, Ca 49%"}, {"frequency_cm-1": 295, "symmetry": "E1u (⊥ c)", "relative_intensity": 13, "raman_active": false, "kinetic_energy": "O 55%, Ca 33%"}, {"frequency_cm-1": 312, "symmetry": "Ag", "relative_intensity": null, "raman_active": true, "kinetic_energy": "Ca 84%"}, {"frequency_cm-1": 328, "symmetry": "Bu", "relative_intensity": null, "raman_active": false, "kinetic_energy": "Ca 97%"}, {"frequency_cm-1": 416, "symmetry": "Bg", "relative_intensity": null, "raman_active": false, "kinetic_energy": "O 97%", "motion": "bends PO₄ groups"}, {"frequency_cm-1": 418, "symmetry": "E1g", "relative_intensity": null, "raman_active": true, "kinetic_energy": "O 99%", "motion": "bends PO₄ groups"}, {"frequency_cm-1": 432, "symmetry": "E2u", "relative_intensity": null, "raman_active": false, "kinetic_energy": "O 99%", "motion": "bends PO₄ groups"}, {"frequency_cm-1": 439, "symmetry": "E2g", "relative_intensity": null, "raman_active": true, "kinetic_energy": "O 97%", "motion": "bends PO₄ groups"}, {"frequency_cm-1": 449, "symmetry": "Ag", "relative_intensity": null, "raman_active": true, "kinetic_energy": "O 93%", "motion": "bends PO₄ groups"}, {"frequency_cm-1": 461, "symmetry": "E1u (⊥ c)", "relative_intensity": 0, "raman_active": false, "kinetic_energy": "O 98%", "motion": "bends PO₄ groups"}, {"frequency_cm-1": 468, "symmetry": "Au (∥ c)", "relative_intensity": 1, "raman_active": false, "kinetic_energy": "O 100%", "motion": "bends PO₄ groups"}, {"frequency_cm-1": 480, "symmetry": "Bu", "relative_intensity": null, "raman_active": false, "kinetic_energy": "O 97%", "motion": "bends PO₄ groups"}, {"frequency_cm-1": 549, "symmetry": "Au (∥ c)", "relative_intensity": 11, "raman_active": false, "kinetic_energy": "O 73%, P 26%", "motion": "bends PO₄ groups"}, {"frequency_cm-1": 550, "symmetry": "E2u", "relative_intensity": null, "raman_active": false, "kinetic_energy": "O 74%, P 25%", "motion": "bends PO₄ groups"}, {"frequency_cm-1": 556, "symmetry": "E1u (⊥ c)", "relative_intensity": 5, "raman_active": false, "kinetic_energy": "O 72%, P 26%", "motion": "bends PO₄ groups"}, {"frequency_cm-1": 559, "symmetry": "Bu", "relative_intensity": null, "raman_active": false, "kinetic_energy": "O 70%, P 28%", "motion": "bends PO₄ groups"}, {"frequency_cm-1": 563, "symmetry": "E2g", "relative_intensity": null, "raman_active": true, "kinetic_energy": "O 71%, P 28%", "motion": "bends PO₄ groups"}, {"frequency_cm-1": 572, "symmetry": "Ag", "relative_intensity": null, "raman_active": true, "kinetic_energy": "O 74%, P 22%", "motion": "bends PO₄ groups"}, {"frequency_cm-1": 584, "symmetry": "E1g", "relative_intensity": null, "raman_active": true, "kinetic_energy": "O 78%, P 21%", "motion": "bends PO₄ groups"}, {"frequency_cm-1": 598, "symmetry": "Bg", "relative_intensity": null, "raman_active": false, "kinetic_energy": "O 82%, P 16%", "motion": "bends PO₄ groups"}, {"frequency_cm-1": 598, "symmetry": "E1u (⊥ c)", "relative_intensity": 12, "raman_active": false, "kinetic_energy": "O 75%, P 24%", "motion": "bends PO₄ groups"}, {"frequency_cm-1": 608, "symmetry": "Ag", "relative_intensity": null, "raman_active": true, "kinetic_energy": "O 75%, P 23%", "motion": "bends PO₄ groups"}, {"frequency_cm-1": 612, "symmetry": "Bu", "relative_intensity": null, "raman_active": false, "kinetic_energy": "O 81%, P 17%", "motion": "bends PO₄ groups"}, {"frequency_cm-1": 616, "symmetry": "E2g", "relative_intensity": null, "raman_active": true, "kinetic_energy": "O 78%, P 20%", "motion": "bends PO₄ groups"}, {"frequency_cm-1": 952, "symmetry": "Bu", "relative_intensity": null, "raman_active": false, "kinetic_energy": "O 97%", "motion": "stretches P–O symmetrically"}, {"frequency_cm-1": 953, "symmetry": "Ag", "relative_intensity": null, "raman_active": true, "kinetic_energy": "O 97%", "motion": "stretches P–O symmetrically"}, {"frequency_cm-1": 956, "symmetry": "E1u (⊥ c)", "relative_intensity": 0, "raman_active": false, "kinetic_energy": "O 100%", "motion": "stretches P–O symmetrically"}, {"frequency_cm-1": 958, "symmetry": "E2g", "relative_intensity": null, "raman_active": true, "kinetic_energy": "O 98%", "motion": "stretches P–O symmetrically"}, {"frequency_cm-1": 1004, "symmetry": "E2g", "relative_intensity": null, "raman_active": true, "kinetic_energy": "O 60%, P 40%", "motion": "stretches P–O antisymmetrically"}, {"frequency_cm-1": 1017, "symmetry": "Au (∥ c)", "relative_intensity": 57, "raman_active": false, "kinetic_energy": "O 59%, P 41%", "motion": "stretches P–O antisymmetrically"}, {"frequency_cm-1": 1020, "symmetry": "Ag", "relative_intensity": null, "raman_active": true, "kinetic_energy": "O 60%, P 40%", "motion": "stretches P–O antisymmetrically"}, {"frequency_cm-1": 1023, "symmetry": "Bu", "relative_intensity": null, "raman_active": false, "kinetic_energy": "O 60%, P 40%", "motion": "stretches P–O antisymmetrically"}, {"frequency_cm-1": 1026, "symmetry": "E1u (⊥ c)", "relative_intensity": 100, "raman_active": false, "kinetic_energy": "O 58%, P 42%", "motion": "stretches P–O antisymmetrically"}, {"frequency_cm-1": 1028, "symmetry": "E1g", "relative_intensity": null, "raman_active": true, "kinetic_energy": "O 57%, P 43%", "motion": "stretches P–O antisymmetrically"}, {"frequency_cm-1": 1029, "symmetry": "E2u", "relative_intensity": null, "raman_active": false, "kinetic_energy": "O 58%, P 42%", "motion": "stretches P–O antisymmetrically"}, {"frequency_cm-1": 1050, "symmetry": "Bg", "relative_intensity": null, "raman_active": false, "kinetic_energy": "O 56%, P 44%", "motion": "stretches P–O antisymmetrically"}, {"frequency_cm-1": 1066, "symmetry": "E2g", "relative_intensity": null, "raman_active": true, "kinetic_energy": "O 56%, P 44%", "motion": "stretches P–O antisymmetrically"}, {"frequency_cm-1": 1081, "symmetry": "E1u (⊥ c)", "relative_intensity": 20, "raman_active": false, "kinetic_energy": "O 55%, P 45%", "motion": "stretches P–O antisymmetrically"}, {"frequency_cm-1": 1091, "symmetry": "Ag", "relative_intensity": null, "raman_active": true, "kinetic_energy": "O 58%, P 42%", "motion": "stretches P–O antisymmetrically"}, {"frequency_cm-1": 1149, "symmetry": "Bu", "relative_intensity": null, "raman_active": false, "kinetic_energy": "O 56%, P 44%", "motion": "stretches P–O antisymmetrically"}]}, "ground_state": {"method": "r²SCAN", "program": "dft", "energy_above_hull_meV_per_atom": 0, "magnetic_order": "none"}, "notes_on_the_results": {"notes": ["The Born charges, as means over directions and each element's atoms, are 2.48 for Ca, 3.35 for P, −1.77 for O and −1.21 for Cl. A line's dipole needn't follow from the mean Born charges, since their principal values run from −2.70 to −1.22 for O.", "The lowest vibration at Γ, at 22 cm⁻¹, is too near zero to tell whether the crystal would distort."]}, "run_times": {"this_property": ["r²SCAN DFPT Γ-point phonons, permittivity and Born charges with their ground state (42 atoms, 36 k-points, further k-points of its own for the field's response): 2.0 min on 16 vCPUs (AMD EPYC)."]}}